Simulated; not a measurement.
{"formula": "LaMg11Zn", "space_group": "C2/m", "property": "plasma frequency and Fermi velocity", "method": {"name": "r²SCAN", "program": "The DFT code and BoltzTraP2 26.3.1", "known_error": "In our tests on 28 metals, its plasma frequencies missed the measured ones by 13% in the median and were mostly too high, most of all in the magnets Fe and FeSn, at 1.7 and 2.6 times the measured."}, "notes": ["BoltzTraP2 interpolated the bands from 4599 irreducible k-points. The sums over the Fermi surface are at 300 K, without spin–orbit coupling. The plasma frequency is Drude's, unscreened. All electrons are taken to have one mean free path λ, which isn't calculated. Correlations that make electrons heavier are left out."], "structure": {"cell": {"a": 5.775, "b": 14.478, "c": 7.718, "beta": 111.1}, "sites": [["La", "2a", 0, 0, 0], ["Mg", "2c", 0, 0, 0.5], ["Mg", "4e", 0.25, 0.25, 0], ["Mg", "8j", 0.1014, 0.3951, 0.2197], ["Mg", "8j", 0.18, 0.1735, 0.357], ["Zn", "2d", 0, 0.5, 0.5]], "relaxed_in": "r²SCAN", "starting_structure": "a calculated one from the Alexandria database"}, "values": {"plasma_frequency_eV": 4.19, "rms_fermi_velocity_1e5_m_per_s": 6.66, "resistivity_times_mean_free_path_1e-16_ohm_m2": 20.3, "lowest_plasma_frequency_eV": 3.43, "highest_plasma_frequency_eV": 5.33, "resistivity_times_mean_free_path_along_best_axis_1e-16_ohm_m2": 13.5, "resistivity_times_mean_free_path_along_worst_axis_1e-16_ohm_m2": 27.9}, "ground_state": {"method": "r²SCAN", "program": "dft", "energy_above_hull_meV_per_atom": 2, "magnetic_order": "none"}, "notes_on_the_results": {"notes": ["The plasma frequency is 5.33 eV at 3° from a, 3.54 along b and 3.43 at 3° from the normal to the ab plane, with a root mean square of 4.19. On their own k-mesh, these sums have 0.35 states per eV and atom at the Fermi level.", "The resistivity times λ is 13.5 × 10⁻¹⁶ Ω m² at 3° from a, 26.2 along b and 27.9 at 3° from the normal to the ab plane, with a harmonic mean of 20.3."]}, "run_times": {"this_property": ["r²SCAN single point with band energies, 10 runs (13 atoms, 192 k-points): from 13 s (bands at 94 k-points) to 83 s (bands at 2,300 k-points) on 16 vCPUs (AMD EPYC), summing to 5.7 min.", "BoltzTraP2, band interpolation and Boltzmann transport, 4 runs (13 atoms, 6 bands): from 5 s (94 irreducible k-points) to 22 s (1,646 irreducible k-points) on 4 vCPUs (AMD EPYC), summing to 44 s.", "BoltzTraP2, band interpolation and Boltzmann transport (13 atoms, 6 bands, 4,599 irreducible k-points): 91 s on 32 vCPUs (AMD EPYC).", "Together these used 2.4 vCPU-hours."]}}